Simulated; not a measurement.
{"formula": "BiTaO4", "space_group": "Pnna", "property": "relaxed structure and ground state", "method": {"name": "PBE+D3", "program": "dft", "in_general": "The crystal is relaxed with density functional theory in a plane-wave PAW code, using PBE+D3, with spin. That is PBE, a GGA functional, with the D3(BJ) correction for dispersion forces. DFT starts from a learned potential's guess (PET-MAD or PET-OMat) where that lies near the starting structure, and from the starting structure too where the guess goes far. A few collinear magnetic orders are tried wherever a moment survives, and the relaxation keeps the starting symmetry unless such an order lowers it. All this is at 0 K, for perfectly ordered crystals, without zero-point energy, spin–orbit coupling or a Hubbard U.", "caveats": ["Spin–orbit coupling, which is left out, may narrow this gap. In our tests on 266 insulators with bismuth, pooled over methods from PBE and r²SCAN to hybrids and G₀W₀, it took 0.45 eV off the gap in the median, and up to 1.7."]}, "structure": {"cell": {"a": 5.689, "b": 11.797, "c": 4.992}, "sites": [["Bi", "4c", 0.25, 0, 0.2251], ["Ta", "4d", 0.6374, 0.25, 0.25], ["O", "8e", 0.0839, 0.098, 0.9129], ["O", "8e", 0.143, 0.6943, 0.0058]], "relaxed_in": "PBE+D3", "starting_structure": "a measured one from the Crystallography Open Database", "before_relaxation": {"space_group": "Pnna", "cell": {"a": 5.638, "b": 11.773, "c": 4.961}, "sites": [["Bi", "4c", 0.25, 0, 0.2208], ["Ta", "4d", 0.6371, 0.25, 0.25], ["O", "8e", 0.081, 0.093, 0.906], ["O", "8e", 0.136, 0.697, 0.037]]}}, "values": {"volume_Å3_per_atom": 13.96, "density_g_per_cm3": 9.0, "formation_energy_eV_per_atom": -2.258, "band_gap_eV": 3.06, "least_direct_gap_eV": 3.1, "magnetic_order": "none"}, "measured": ["Measured at an unlisted temperature: a = 5.638 Å, b = 11.773 Å and c = 4.961 Å (Lee et al., Journal of Solid State Chemistry 174, 310, 2003; COD 1532721). The relaxed volume is 1.7% larger. In the measured cell, the relaxed fractional coordinates put every atom within 0.17 Å of its measured place."], "notes_on_the_results": {"notes": ["Relaxed BiTaO₄: space group Pnna, 24 atoms in the primitive cell, 13.96 Å³ per atom, 9.00 g/cm³", "Neighbours: Bi has 6 O (2 at 2.16, 2 at 2.33 and 2 at 2.73 Å). Ta has 6 O (2 at 1.90, 2 at 1.99 and 2 at 2.11 Å) [TaO₆ octahedron, uneven bonds, angles 81 to 98°]. O1 has 1 Ta at 1.99 Å and 2 Bi at 2.16 and 2.33 Å. O2 has 2 Ta at 1.90 and 2.11 Å (141° apart) and 1 Bi at 2.73 Å. The shortest Bi–Bi distance is 3.63 Å, Bi–Ta 3.68 Å and Ta–Ta 3.78 Å.", "DFT ends in this structure both from the starting structure and from a learned potential's guess.", "Formation energy: −2.258 eV per atom, from rhombohedral Bi (space group R-3m), bcc Ta (space group Im-3m) and O₂ molecules.", "Magnetism: no moments survive from a start with parallel spins.", "Band gap (PBE+D3): 3.06 eV, indirect, from Γ to a point near k = (0.19, 0, 0). At their nearest, the two edges' k-points lie 0.21 Å⁻¹ apart. The least direct gap is 3.10 eV, at Γ. Spin–orbit coupling, which is left out, may narrow this gap. In our tests on 266 insulators with bismuth, pooled over methods from PBE and r²SCAN to hybrids and G₀W₀, it took 0.45 eV off the gap in the median, and up to 1.7. Here k is in the reciprocal axes of the conventional cell."]}, "run_times": {"this_calculation": ["PBE+D3 single point, 3 runs (24 atoms): from 23 s (120 k-points) to 37 s (24 k-points, spin-polarised) on 4 vCPUs (Intel Xeon), summing to 96 s.", "PBE+D3 relaxation, 2 runs (24 atoms): 76 s (24 k-points, 7 steps) and 80 s (16 k-points, 10 steps) on 4 vCPUs (Intel Xeon).", "PBE+D3 single point with band energies (24 atoms, 24 k-points, bands at 71 k-points): 22 s on 16 vCPUs (Intel Xeon).", "PBE+D3 single point with band energies (24 atoms, 24 k-points, bands at 16 k-points): 15 s on 4 vCPUs (Intel Xeon).", "s-dftd3, D3 dispersion energies at several volumes (24 atoms): 1 s on 4 vCPUs (AMD EPYC).", "Together these used 24 vCPU-minutes."]}}